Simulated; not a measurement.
{"formula": "Sr3Ca2Pt2", "space_group": "C2/c", "property": "electric field gradients and quadrupole couplings", "method": {"name": "r²SCAN", "program": "dft", "known_error": "These runs use's own PAW data, which differ from the ground state's."}, "notes": ["The gradients are for atoms at rest. Vzz is the tensor's principal value of largest size. A coupling is the size of eQVzz/h, for the isotope's tabulated quadrupole moment Q (Stone, IAEA, INDC(NDS)-0833, 2021). A site's number counts its element's sites in the structure's order.", "Spin–orbit coupling is left out, which can move the gradients at and beside Pt. In our tests it moved some heavy elements' by next to nothing, and Bi's in Bi₂Se₃ by over half.", "We haven't compared a gradient at Pt with measurement, so the known error doesn't cover it."], "caution": "Some of these results are doubtful; see the notes after them.", "values": {"sites": {"Sr1": {"Vzz_1e21_V_per_m2": 3.83, "asymmetry": 0.58, "isotope": "87Sr", "quadrupole_coupling_size_MHz": 28.3, "highest_NQR_line_MHz": 4.58}, "Sr2": {"Vzz_1e21_V_per_m2": 4.61, "asymmetry": 0.57, "isotope": "87Sr", "quadrupole_coupling_size_MHz": 34.0, "highest_NQR_line_MHz": 5.51}, "Ca": {"Vzz_1e21_V_per_m2": -3.16, "asymmetry": 0.41, "isotope": "43Ca", "quadrupole_coupling_size_MHz": 3.11, "highest_NQR_line_MHz": 0.656}, "Pt": {"Vzz_1e21_V_per_m2": -7.05, "asymmetry": 1.0}}}, "structure": {"cell": {"a": 16.777, "b": 7.033, "c": 7.885, "beta": 96.16}, "sites": [["Sr", "4e", 0, 0.0691, 0.25], ["Sr", "8f", 0.2171, 0.063, 0.3297], ["Ca", "8f", 0.0852, 0.4079, 0.9083], ["Pt", "8f", 0.1082, 0.2334, 0.5877]], "relaxed_in": "r²SCAN", "starting_structure": "a calculated one, made by putting other elements into a structure from the Materials Project or the Crystallography Open Database and relaxing it with the learned potential PET-OMat"}, "ground_state": {"method": "r²SCAN", "program": "dft", "energy_above_hull_meV_per_atom": 12, "magnetic_order": "none"}, "notes_on_the_results": {"notes": ["By Löwdin's projections in the DFT code, Pt's d orbitals hold 9.21 electrons, and dxy + dx²−y² − (dxz + dyz)/2 − dz² is −0.02, with z along the axis of Vzz. These counts move charge from anions to cations, so they compare only between sites with like neighbours, and to about 0.03 electron. A positive imbalance makes Vzz more positive, but uneven p orbitals, which aren't counted, often outweigh it.", "The gradient at Pt is what is left of large parts that cancel.", "At Sr1, Sr2 and Ca, a coarser mesh of k-points may change the gradient by up to a quarter, or by 0.04 × 10²¹ V/m² where it is small.", "Where the asymmetry is near 1, Vzz's sign and axis say little."]}, "run_times": {"this_property": ["r²SCAN single point with electric field gradients (14 atoms, 480 k-points): 85 s on 16 vCPUs (Intel Xeon).", "r²SCAN single point with electric field gradients on a coarser k-mesh as a check (14 atoms, 200 k-points): 74 s on 4 vCPUs (Intel Xeon).", "r²SCAN single point (14 atoms, 200 k-points): 16 s on 16 vCPUs (AMD EPYC).", "Together these used 32 vCPU-minutes."]}}